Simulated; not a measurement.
{"formula": "Cs2MoS4", "space_group": "Pnma", "property": "refractive index and optical absorption", "method": {"name": "r²SCAN+rVV10 by independent particles, moved to HSE06's gap, without excitons, local fields, phonons or spin–orbit coupling", "program": "dft", "known_error": "In our tests on 54 crystals with direct gaps over 1.2 eV, it missed the refractive index measured below the gap by 3% on average, while Abbe numbers were about a quarter too high, and absorption near the edge was often only half the measured."}, "notes": ["The onsets share the error of HSE06's gap. In our tests on 150 semiconductors to which it gave 1 to 4 eV, HSE06 missed the measured gap by 0.3 eV on average, and was up to about 1 eV too narrow in ionic ones.", "The remaining notes are on the crystal's structure and ground state.", "The gap in r²SCAN+rVV10 is typically 20 to 30% too narrow, by our tests."], "structure": {"cell": {"a": 10.013, "b": 7.2, "c": 12.705}, "sites": [["Cs", "4c", 0.0377, 0.25, 0.168], ["Cs", "4c", 0.3405, 0.25, 0.8962], ["Mo", "4c", 0.2507, 0.25, 0.5786], ["S", "4c", 0.209, 0.25, 0.4097], ["S", "4c", 0.467, 0.25, 0.6073], ["S", "8d", 0.1611, 0.0034, 0.6492]], "relaxed_in": "r²SCAN+rVV10", "starting_structure": "a measured one from the Crystallography Open Database"}, "values": {"refractive_index_at_long_wavelengths": 2.25, "electronic_permittivity": 5.07, "refractive_index_at_589_nm": 2.51, "refractive_index_at_589_nm_by_polarisation": {"along a": 2.48, "along b": 2.52, "along c": 2.52}, "birefringence_at_long_wavelengths": 0.018, "birefringence_at_589_nm": 0.04, "abbe_number": null, "onset_of_direct_absorption_at_1_per_μm_eV": 2.63, "onset_above_band_gap_eV": 0.09, "onset_of_direct_absorption_at_10_per_μm_eV": 2.8, "direct_absorption_at_589_nm_per_μm": 0, "efficiency_of_an_ideal_solar_cell_0.5_μm_thick_by_direct_absorption_percent": 10.0}, "ground_state": {"method": "r²SCAN+rVV10", "program": "dft", "energy_above_hull_meV_per_atom": 0, "magnetic_order": "none"}, "notes_on_the_results": {"notes": ["Every transition is moved up by 0.58 eV, which makes the least direct gap 2.55 eV, as in HSE06. That is also its band gap.", "The transition across r²SCAN+rVV10's least direct gap, at Γ, is weak: its Kane energy 2|p|²/m is 0.26 eV, as a mean over polarisations (0.00 along a, 0.78 along b and 0.00 along c). That is summed over the 2 transitions within about 0.03 eV of the lowest. The first transition at that point whose mean Kane energy is 1 eV or more lies 0.37 eV higher.", "Some polarisation reaches 1 per μm at 2.59 eV, and at 2.75 eV all of them do, a spread of 0.16 eV. By axis, it is first reached at 2.75 eV along a, 2.59 eV along b and 2.64 eV along c.", "Up to 10 eV, the mean ε₂, smoothed, has peaks of 6.6 at 3.1 eV, 7.1 at 4.3 eV, 3.9 at 5.5 eV and 5.5 at 6.5 eV.", "The mean index rises by 0.3815 from 656 to 486 nm, for an Abbe number of 4.0, which doesn't count, since the crystal absorbs at or near those wavelengths.", "Sunlight (AM1.5G) offers 5.6 mA/cm² above the band gap of 2.55 eV, of which a film 500 nm thick on a mirror, with no reflection at its front, absorbs 4.8. With only the radiative loss of a perfect absorber with that gap, a film's efficiency would be 10.0%."]}, "run_times": {"this_property": ["HSE06 single point with band energies (28 atoms, 8 k-points, bands at 4 k-points): 36 s on 32 vCPUs (AMD EPYC).", "r²SCAN+rVV10 single point with independent-particle optics, 2 runs (28 atoms, 24 k-points): 32 s (1 k-point for the optics, 75 empty bands) and 11 min (177 empty bands) on 16 vCPUs (AMD EPYC).", "Together these used 3.4 vCPU-hours."]}}